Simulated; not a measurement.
{"formula": "Sc3Pt4", "space_group": "R-3", "property": "relaxed structure and formation energy", "method": {"name": "r²SCAN", "program": "our DFT code", "known_error": "On alloys and other crystals with few anions or none in our tests, it missed measured formation enthalpies by 0.05 eV per atom and volumes by 1.5% on average. Its competing phases and elements may have used any of our builds. Put on one zero, their energies agreed within 0.13 meV per atom in nine of ten, but about one magnetic run in fifty ended in another state."}, "notes": ["A learned potential took the relaxation's first steps, and DFT finished it. No distortion of lower symmetry was looked for, except any that an order of spins or orbitals brings, so the crystal may be unstable against one.", "The values with spin–orbit coupling rest on a further run, with no atom moved. All the others leave it out. In our tests on six compounds, our DFT code and VASP differed by 0.01 eV per atom on average in the coupling's effect on the formation energy.", "The hull is built from a list of measured and predicted phases of these elements, in the same method. Most of those were relaxed by a learned potential and then loosely by DFT, which in a few left the potential's cell as it was.", "In our tests the cohesive energies of 22 transition metals missed by 0.4 eV per atom on average, and a compound carries its elements' errors in proportion.", "The states at the Fermi level are averaged over about 0.1 eV.", "A label such as Pt1 counts that element's sites, in the structure's order.", "The formation energy is relative to hcp Sc (ferromagnetic in r²SCAN, unlike the real metal; the moments lower that metal by about 40 meV per Sc atom) and fcc Pt.", "Our list of phases has no other structure of this formula, so none was compared."], "structure": {"cell": {"a": 12.363, "c": 5.536}, "sites": [["Sc", "18f", 0.0416, 0.2147, 0.2309], ["Pt", "3a", 0, 0, 0], ["Pt", "3b", 0, 0, 0.5], ["Pt", "18f", 0.0486, 0.2626, 0.7156]], "relaxed_in": "r²SCAN", "before_relaxation": {"source": "a calculated one from the Alexandria database", "space_group": "R-3", "cell": {"a": 12.432, "c": 5.569}, "sites": [["Sc", "18f", 0.042, 0.2158, 0.2279], ["Pt", "3a", 0, 0, 0], ["Pt", "3b", 0, 0, 0.5], ["Pt", "18f", 0.049, 0.2618, 0.7131]]}}, "values": {"formation_energy_eV_per_atom": -1.272, "energy_above_hull_meV_per_atom": 4, "cohesive_energy_eV_per_atom": 6.24, "band_gap_eV": 0.0, "states_at_fermi_level_per_eV_per_atom": 0.4, "unenhanced_sommerfeld_coefficient_mJ_per_K2_per_mol_of_atoms": 0.93, "density_g_per_cm3": 12.44, "volume_Å3_per_atom": 17.45, "magnetic_order": "none", "formation_energy_with_spin_orbit_eV_per_atom": -1.234, "band_gap_with_spin_orbit_eV": 0.0, "states_at_fermi_level_with_spin_orbit_per_eV_per_atom": 0.42, "dimensions_of_bonding": 3, "is_polar": false, "nearest_neighbours_Å": {"Sc–Pt": 2.73, "Pt–Pt": 2.77}, "neighbours": {"Sc": "9 Pt at 2.73 to 3.14 Å and 5 Sc (1 at 3.22, 2 at 3.53 and 2 at 3.59 Å)", "Pt1": "6 Sc at 2.75 Å and 2 Pt at 2.77 Å", "Pt2": "8 Pt (2 at 2.77 and 6 at 3.22 Å) and 6 Sc at 2.86 Å", "Pt3": "7 Sc at 2.73 to 3.14 Å and 4 Pt (1 at 2.86, 2 at 2.89 and 1 at 3.22 Å)"}, "lowest_mixture_of_other_formulas": [{"formula": "ScPt", "space_group": "Cmcm", "share_of_atoms": 0.571, "formation_energy_eV_per_atom": -1.32, "structure_is_from": "OQMD"}, {"formula": "ScPt2", "space_group": "I4_1/amd", "share_of_atoms": 0.429, "formation_energy_eV_per_atom": -1.218, "structure_is_from": "Alexandria"}], "energy_above_that_mixture_meV_per_atom": 4}, "notes_on_the_results": {"notes": ["The ScPt in the mixture lies 15 meV per atom below a measured form, which is in space group Pm-3m (COD 1523662).", "No lower state came from starting with parallel spins."]}, "run_times": {"relaxation_and_ground_state": ["The learned potential PET-MAD, first guess at the structure, which DFT may not use (14 atoms): 12 s on 4 vCPUs (AMD EPYC).", "Our DFT code, r²SCAN single point, 2 runs (14 atoms): 13 s (54 k-points, spin-polarised) and 18 s (135 k-points, light settings) on 4 vCPUs (AMD EPYC).", "Our DFT code, r²SCAN single point, 3 runs (14 atoms): from 9 s (135 k-points, spin-polarised, light settings) to 12 s (432 k-points) on 16 vCPUs (AMD EPYC), summing to 32 s.", "Our DFT code, r²SCAN relaxation (14 atoms, 175 k-points, 6 steps): 16 s on 16 vCPUs (AMD EPYC).", "Our DFT code, r²SCAN single point with band energies (14 atoms, 200 k-points, bands at 197 k-points): 22 s on 16 vCPUs (AMD EPYC).", "Our DFT code, r²SCAN single point with density of states (14 atoms, 112 k-points, 896-point k-mesh for the density of states): 14 s on 16 vCPUs (AMD EPYC).", "Our DFT code, r²SCAN+SOC single point with density of states (14 atoms, 112 k-points, 896-point k-mesh for the density of states): 46 s on 16 vCPUs (AMD EPYC).", "Together these used 38 vCPU-minutes."]}}